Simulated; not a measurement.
{"formula": "Na3VF6", "space_group": "P2_1/c", "property": "magnetic ordering temperature, exchange couplings and magnons", "method": {"name": "r²SCAN+U (U = 1 eV on V) fit to collinear orders' energies, with a classical Monte Carlo", "program": "The DFT code and UppASD 6.0.2", "known_error": "On oxides and fluorides with a U it was mostly too low, and came within a quarter of the measured ordering temperature for 7 of 9 in our first test but only 1 of 11 in a second, where it gave 0.1 to 2 times the measured one, and it was far too high for a ferromagnetic iodide."}, "notes": ["These values belong to the calculated collinear order, which may well not be the real one, and another order would have others.", "The couplings are from the energies of collinear orders, with the relaxed crystal held. 17 runs were made, in cells of up to 40 atoms. The k-meshes have 18 to 36 points.", "The Curie–Weiss temperature is much rougher than an ordering temperature, and can have the wrong sign where couplings compete.", "A coupling's neighbours are the number of such pairs that an atom of its first site has, on average.", "With the same couplings, quantum spins S would have mean-field and Curie–Weiss temperatures (S + 1)/S times as large as these classical ones.", "With a U the couplings and magnons may still be too strong. Classical spins order too low, which can hide that in the temperature.", "The remaining notes are on the crystal's structure and ground state.", "In our tests on five chlorides and bromides, the gap in r²SCAN with a U was up to 1.5 eV too narrow. We have tested no fluoride, whose gap may be several eV too narrow.", "r²SCAN+U can choose the wrong magnetic order, or give one to a crystal that really has none."], "caution": "The crystal's structure or ground state is in some doubt; see the notes after the results.", "values": {"curie_temperature_K": 0.49, "mean_field_temperature_K": 0.62, "curie_weiss_temperature_K": 0.62, "model_keeps_the_order": true, "magnon_bandwidth_meV": 0.22, "spin_wave_stiffness_meV_Å2": 0.82, "exchange_stiffness_pJ_per_m": 0.01, "mean_spins_with_what_they_induce_μB": {"V": 2.0}, "chief_couplings": [{"pair": "V–V", "distance_Å": 5.45, "neighbours": 2, "J_meV": 0.01}, {"pair": "V–V", "distance_Å": 5.56, "neighbours": 4, "J_meV": 0.01}, {"pair": "V–V", "distance_Å": 5.61, "neighbours": 4, "J_meV": 0.02}, {"pair": "V–V", "distance_Å": 5.73, "neighbours": 2, "J_meV": 0.02}]}, "structure": {"cell": {"a": 5.454, "b": 5.729, "c": 9.534, "beta": 124.1}, "sites": [["Na", "2a", 0, 0, 0], ["Na", "4e", 0.2225, 0.0635, 0.7443], ["V", "2d", 0.5, 0, 0.5], ["F", "4e", 0.1553, 0.18, 0.4443], ["F", "4e", 0.2563, 0.7199, 0.4257], ["F", "4e", 0.3956, 0.0584, 0.2711]], "relaxed_in": "r²SCAN+U (U = 1 eV on V)", "starting_structure": "a calculated one from the Materials Project"}, "ground_state": {"method": "r²SCAN+U", "program": "dft", "energy_above_hull_meV_per_atom": 0, "magnetic_order": "ferromagnetic", "kind_of_order_is_decided_in_this_method": false}, "notes_on_the_results": {"notes": ["They are fitted to E = −Σ J e·e over pairs of unit vectors, so a positive J favours parallel spins. There are 6 couplings, out to 7.9 Å, which take in those of longer bonds. Of the couplings, 2 are too small to tell from none, and taken as none. The fit misses the energies by 0.00 meV per spin, where those energies span 0.11 meV per spin.", "All of one atom's couplings add up to: V +0.16 meV.", "In the model this order is stable against every small turn, so no spiral, canting or other order lies lower.", "The magnons are from linear spin-wave theory without anisotropy. Their stiffness is the geometric mean of three principal values that run from 0.62 to 0.96 meV Å².", "The remaining notes are on the crystal's structure and ground state.", "The magnetic order is undecided, since the lowest states are too close to rank with confidence."]}, "run_times": {"this_property": ["r²SCAN+U single point, 16 runs (spin-polarised): from 9 s (40 atoms, 18 k-points) to 21 s (40 atoms, 3×3×3 k-mesh) on 16 vCPUs (AMD EPYC), summing to 4.0 min.", "r²SCAN+U single point (20 atoms, 36 k-points, spin-polarised): 22 s on 4 vCPUs (AMD EPYC).", "UppASD, classical Heisenberg Monte Carlo temperature scan with the model's ground state and spin waves (2 spins and 12 couplings per cell, supercells of some thousands of spins): 28 s on 16 vCPUs (AMD EPYC).", "Together these used 74 vCPU-minutes."]}}